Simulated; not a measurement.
{"step": "Ru(acac)3* + H* → Ru(acac)2* + Hacac*", "covered_by": "H*, 15 in the cell, or 8.9 a nm²", "abbreviations": {"Hacac": "acetylacetone (enol), C5H8O2", "acac": "acetylacetonate, C5H7O2"}, "face": "Ru(10-15)", "about": "Part of a network of reactions for the thermal atomic layer deposition of Ru on itself. The slab was cut from the crystal at rev-vdW-DF2's lattice (a = 2.711, c = 4.276 Å), and is 7.2 Å thick, with its lowest 50% of atoms held. It has narrow (0001) terraces, between steps of both close-packed sorts. In rev-vdW-DF2's tests of this slab with Cl, CO and an adatom, a finer k-mesh than the energies' moved an energy of adsorption by up to 0.01 eV (0.6%), a wider cell (where the site was the same) by 0.01 eV (0.6%), and more held layers by 0.13 eV (7.0%), where the percentages are of those energies' mean size.", "method": "Plane-wave PAW DFT in our DFT code. rev-vdW-DF2 made the structures and vibrations, from starts that learned potentials proposed, and r²SCAN+rVV10, optB88-vdW and RPBE are single points on those structures. optB88-vdW is close kin to rev-vdW-DF2, so their agreement shows little. RPBE has no dispersion, so it binds large fragments too weakly, to the slab and to each other. A star marks what is adsorbed. Energies are electronic, with no zero-point energy unless they say so. PET-MAD ran with D3 dispersion. The slab is Ru100, with its lowest 50 atoms held, in a cell of 1.69 nm² by 27.5 Å, with a dipole correction. Its k-mesh is 2×2 shifted for structures and 2×2 shifted for energies, which are extrapolated from a Gaussian smearing of 0.2 eV. Each energy had a search for lower electronic states. rev-vdW-DF2's also tested for a magnet, and the other methods have spin only where it found one. In a bond or a structure the slab's atoms are marked (s) and the layer's (l), and z is from the slab's highest atom under the layer alone. Atoms count as bonded within 1.22 times the sum of their covalent radii plus 0.1 Å, and hollows of different stacking aren't told apart. Wavenumbers are with the slab held still, so by the reduced mass the stretch of a bond to one of its atoms is too low, by up to about half where that atom is much the lighter. The layer is held still too, so the stretch of a heavy atom's bond to one of its light atoms can be several times too low. The layer's copies are spectators, and whatever the equation names is added to them. Every structure has that same count, which stay whole on the slab but are arranged anew, and its energy is taken against the layer alone, as its own search arranged it, which needn't be the lowest way. What is added can squeeze the spectators into the rest of a small cell, which can cost more than on a wide face at this coverage. Only a metal atom that is added, bare or in a complex, may bond to spectators, and not if one of its ligands is their like. Any other bond to one counts as another species, and so as another step. Whether such a layer would form, or last at a process's temperature, isn't tested here. Each reactant and product is at its lowest found, in a cell of its own with the whole layer. But Ru(acac)3* was sought by landing the free molecule, so a lower form may lie behind a barrier. A path may pass through such a form, and the values still count from the given one.", "the_layer_alone_in_rev-vdW-DF2": {"copies_by_their_bonds": {"H to 2 Ru": 10, "H to 3 Ru": 5}}, "search": "The learned potential PET-MAD began 64 scans, and refined the lowest. DFT tried 1 of its lowest paths, and a lower one may exist. Moves between sites, of the spectators too, are taken to be faster than the step.", "known_errors": ["Against 15 barriers of small molecules on Ru, Rh, Ir and NiAl, derived from measurements (three are those of functionals that match molecular beams, one of them RPBE), the mean absolute error was 0.41 eV (46% of the mean size) in rev-vdW-DF2, 0.50 (55%) in r²SCAN+rVV10, 0.35 (39%) in optB88-vdW and 0.16 (18%) in RPBE. On average rev-vdW-DF2 put the 7 from the gas 0.56 eV (77%) too low, the 5 splittings on the surface 0.29 eV (31%) too low and the 3 recombinations 0.28 eV (22%) too high. In rev-vdW-DF2, 29 differences between them of over 0.2 eV (0.87 on average) were 58% off, and 86% had the right sign. So rev-vdW-DF2 missed our pass mark (0.2 eV and 25%, with differences under 50% off and 85% right in sign). RPBE met it. Trends between faces are barely tested. No measured case had a halogen, a precursor or a large ligand, or was on Mo or a silicide.", "In all 26 whole reactions that were checked against tabulated enthalpies (of metal halides, carbonyls and RuO₄), all four methods put the way from the gaseous precursor to the film too far uphill, by a mean 1.6 to 1.9 eV a molecule (47% to 57% of the mean size). Their spread doesn't show this error, and how it's shared among the steps is unknown.", "That check is of clean faces. Among spectators only two values were checked, water's binding among O on Ru and CO's barrier to burning among O on Rh (with 0.44 of a layer, against the measured 0.5), and the mean absolute error was 0.18 eV (20% of the mean size) in rev-vdW-DF2, 0.33 (37%) in r²SCAN+rVV10, 0.18 (21%) in optB88-vdW and 0.27 (30%) in RPBE. These are too few for a pass.", "A lower arrangement may exist. A fragment that is no step's reactant has seldom had such a start.", "Of 161 random states and tops on covered faces, a search twice as long from another seed found one lower by over 0.1 eV for 29 (18%), by 1.12 eV at most, and only a higher one for 25. It found one for 1 of the 2 that had none.", "In 14 random cases with no spin in the narrower cells, VASP's r²SCAN+rVV10 gave the saddles' heights over their two ends within 0.008 eV of this program's on average (1.0% of their mean size), and 0.04 eV at worst."], "outcome": "On the lowest proposed path DFT couldn't converge this step's saddle, so the barrier is only an estimate, which may be too high or too low. The top is no stationary point: DFT relaxed it with its reacting coordinates held where PET-MAD's path was highest, and with springs on any other bond within the adsorbate that was about to part. ", "in_rev-vdW-DF2": {"apart": {"Ru(acac)3*": "Ru to 3 Ru; O to 1 Ru (×5); C to 1 Ru (×5)", "H*": "H to 3 Ru"}, "at_the_top": {"bonds_to_the_slab_Å": {"Ru1–Ru(s)": [2.51, 2.75, 2.81], "O15–Ru(s)": [2.16], "C20–Ru(s)": [2.18], "O21–Ru(s)": [2.32], "C22–Ru(s)": [2.2], "C24–Ru(s)": [2.22], "O29–Ru(s)": [2.13], "C34–Ru(s)": [2.18], "O35–Ru(s)": [2.0], "C36–Ru(s)": [2.23], "O43–Ru(s)": [2.23]}, "own_bonds_Å": {"C2–C6": 1.51, "Ru1–O7": 2.11, "C6–O7": 1.28, "C6–C8": 1.41, "C8–C10": 1.4, "C10–C11": 1.49, "Ru1–O15": 1.98, "C10–O15": 1.3, "C16–C20": 1.5, "C20–O21": 1.42, "C20–C22": 1.44, "C22–C24": 1.46, "C24–C25": 1.51, "Ru1–O29": 2.3, "C24–O29": 1.35, "C30–C34": 1.51, "C34–O35": 1.34, "C34–C36": 1.49, "C36–C38": 1.43, "C38–C39": 1.49, "Ru1–O43": 2.26, "C38–O43": 1.3}, "bader_charge_e": -1.15, "bader_charges_e": {"Ru1": 0.83, "C2": 0.02, "C6": 0.75, "O7": -1.1, "C8": -0.03, "C10": 0.68, "C11": 0.02, "O15": -1.08, "C16": 0.02, "C20": 0.35, "O21": -1.07, "C22": -0.12, "C24": 0.52, "C25": 0.03, "O29": -1.07, "C30": 0.03, "C34": 0.56, "O35": -1.04, "C36": -0.14, "C38": 0.71, "C39": 0.0, "O43": -1.1}, "work_function_eV": {"the_layer_alone": 5.58, "with_it": 3.71}, "moment_of_the_cell_μB": 0.8, "wavenumbers_cm-1": "23i 43 60 66 76 83 89 89 94 97 110 118 127 133 144 146 157 159 162 176 182 182 198 202 218 222 223 227 240 248 264 272 289 290 320 336 355 361 388 413 427 434 438 462 468 506 523 552 556 559 584 604 612 626 668 765 766 798 811 847 860 896 925 927 936 973 980 984 993 993 997 1000 1004 1006 1010 1018 1036 1111 1129 1166 1180 1202 1218 1246 1258 1285 1323 1332 1338 1342 1342 1347 1347 1350 1380 1394 1406 1407 1409 1410 1413 1417 1423 1424 1425 1429 1434 1435 1479 1514 2871 2907 2912 2912 2917 2936 2947 2960 2981 2991 2991 3003 3011 3029 3034 3040 3044 3045 3054 3058 3113 3132", "to_the_nearest_spectators_Å": ["O29–H(l) 2.24", "H27–H(l) 2.50", "H32–H(l) 2.54"], "structure_Å": "Ru1 0.00 0.00 1.52; C2 -0.18 0.45 5.88; H3 -0.81 -0.03 6.64; H4 -0.36 1.54 5.92; H5 0.87 0.29 6.13; C6 -0.48 -0.06 4.49; O7 0.30 0.38 3.57; C8 -1.56 -0.94 4.31; H9 -2.18 -1.15 5.18; C10 -1.89 -1.62 3.13; C11 -3.02 -2.59 3.04; H12 -3.73 -2.22 2.28; H13 -3.54 -2.70 4.00; H14 -2.65 -3.57 2.70; O15 -1.20 -1.49 2.04; C16 4.16 -2.81 2.28; H17 4.17 -3.67 1.59; H18 5.16 -2.67 2.71; H19 3.46 -3.08 3.10; C20 3.67 -1.57 1.60; O21 2.32 -1.76 1.20; C22 4.06 -0.27 2.09; H23 4.91 -0.27 2.79; C24 3.26 0.95 2.10; C25 3.44 1.92 3.25; H26 4.50 2.15 3.42; H27 2.90 2.85 3.04; H28 3.02 1.47 4.17; O29 2.09 0.97 1.45; C30 -4.99 1.50 2.49; H31 -4.86 1.00 3.47; H32 -5.69 0.90 1.89; H33 -5.42 2.50 2.64; C34 -3.65 1.56 1.80; O35 -3.09 0.35 1.66; C36 -2.79 2.75 2.01; H37 -3.27 3.52 2.62; C38 -1.37 2.76 2.08; C39 -0.63 3.49 3.16; H40 0.04 2.76 3.64; H41 -1.29 3.95 3.90; H42 0.02 4.25 2.70; O43 -0.59 2.16 1.23; H44 1.93 -0.86 1.05; Ru(s) 0.27 0.10 -0.97; Ru(s) -2.24 0.30 -0.15; Ru(s) -0.90 -2.10 -0.02; Ru(s) 4.85 -0.57 0.06; Ru(s) 1.60 -2.32 -0.93; Ru(s) 3.47 1.81 0.07; Ru(s) -3.55 2.64 -0.09; Ru(s) -1.05 2.44 -0.93; H(l) 1.56 2.66 0.07; H(l) 3.74 3.57 0.80; H(l) -7.75 0.43 0.49"}}, "notes": ["Some of the clean face's values are from a cell of another width.", "The clean face's top is no saddle.", "The two faces' tops are bound in unlike ways, so their difference includes a change of path."], "doubts": ["Some of these results are doubtful; see the notes after them."], "notes_on_the_results": {"doubts": ["The top had the program's warning on its electronic state: cancelled moments."]}, "run_times": ["a search for a fragment's layers with the learned potential PET-MAD (140 atoms): 1,670 s on 16 vCPUs (AMD EPYC).", "anneals by molecular dynamics, and relaxations with a learned potential, and not DFT (115 atoms): 128 s on one shared H100.", "relaxations with a learned potential, and not DFT (115 atoms): 2 s on one shared H100.", "rev-vdW-DF2 relaxation of a slab in our DFT code, 4 runs (115 atoms): 93 to 295 s each on 16 vCPUs (AMD EPYC, Intel Xeon).", "rev-vdW-DF2 single point on a slab in our DFT code, with a search for lower electronic states, 4 runs (115 to 159 atoms): 50 to 1,141 s each on 16 vCPUs (AMD EPYC, Intel Xeon).", "a search for a fragment's poses with the learned potential PET-MAD (143 atoms): 3,993 s on 16 vCPUs (Intel Xeon).", "a search for a step's saddles with the learned potential PET-MAD, 2 runs (144 to 159 atoms): 6,224 to 8,578 s each on 16 vCPUs (Intel Xeon).", "a search for a fragment's poses among spectators with the learned potential PET-MAD (158 atoms): 2,781 s on 16 vCPUs (Intel Xeon).", "a run of our DFT code that needed more memory (159 atoms): 15,647 s on 16 vCPUs (AMD EPYC).", "rev-vdW-DF2 search for a saddle and its ends in our DFT code, with the learned potential PET-MAD choosing the steps (159 atoms): 19,997 s on 32 vCPUs (Intel Xeon).", "r²SCAN+rVV10 single point on a slab in our DFT code, with a search for lower electronic states (115 atoms): 251 s on 16 vCPUs (AMD EPYC).", "optB88-vdW single point on a slab in our DFT code, with a search for lower electronic states, 2 runs (115 to 159 atoms): 70 to 1,117 s each on 16 vCPUs (AMD EPYC, Intel Xeon).", "RPBE single point on a slab in our DFT code, with a search for lower electronic states, 2 runs (115 to 159 atoms): 74 to 743 s each on 16 vCPUs (Intel Xeon).", "a single point in our DFT code, with no result as it passed its time limit: 10,804 s on 16 vCPUs (Intel Xeon).", "r²SCAN+rVV10 single point on a slab in our DFT code, with a search for lower electronic states (159 atoms): 2,589 s on 32 vCPUs (AMD EPYC).", "rev-vdW-DF2 force constants of an adsorbate by finite differences in our DFT code, 8 runs (159 atoms): 2,919 to 4,603 s each on 16 vCPUs (AMD EPYC, Intel Xeon)."]}